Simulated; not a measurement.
{"material": "amorphous Sb₂₄Ge₆Se₇₀", "nominal_atomic_percent": {"Ge": 6.0, "Sb": 24.0, "Se": 70.0}, "how_its_cells_were_made": "A learned potential (a NEP) cooled 6 melts of about 100 atoms (starting temperature 1200 K) at 0.7 K/ps, under 0.3 GPa, and another, PET-MAD, annealed them. VASP, in r²SCAN+rVV10 without spin, then relaxed each glass's atoms and volume at 0 K. The melts were cooled under a load, which was chosen to bring six trial glasses near their measured densities. So fast a quench leaves more disorder than a real glass has, and the composition may really crystallise or unmix.", "cell": "Number 4 of 6. One cell's values scatter about the glass's.", "atoms_in_the_cell": {"Ge": 6, "Sb": 24, "Se": 70}, "structure": {"method": "A learned potential's quench, last relaxed in r²SCAN+rVV10 by our DFT code.", "cubic_cell_side_angstrom": 14.55, "positions_angstrom": {"Ge": [[1.53, 13.28, 12.07], [7.76, 10.71, 3.3], [4.6, 10.58, 5.02], [8.15, 8.13, 0.81], [14.36, 6.56, 2.79], [10.48, 10.87, 0.91]], "Sb": [[0.1, 7.86, 14.07], [9.4, 2.1, 7.18], [5.93, 10.05, 11.13], [5.41, 3.99, 10.02], [5.92, 2.56, 3.49], [13.26, 5.73, 11.12], [0.99, 8.95, 9.88], [8.83, 12.81, 11.57], [1.15, 3.16, 7.88], [14.05, 0.78, 5.68], [0.35, 1.88, 12.98], [12.29, 12.87, 3.15], [11.16, 2.58, 12.91], [12.97, 12.94, 10.47], [11.59, 4.89, 5.04], [1.77, 10.48, 6.67], [6.63, 6.35, 12.73], [3.17, 14.37, 0.89], [3.39, 4.9, 2.83], [2.58, 5.92, 11.53], [9.92, 2.81, 2.39], [9.6, 5.02, 9.8], [5.11, 14.02, 10.73], [12.49, 11.56, 6.52]], "Se": [[8.27, 1.8, 4.14], [7.01, 3.89, 12.12], [2.4, 8.62, 12.02], [6.39, 12.08, 9.55], [10.08, 8.07, 7.71], [10.81, 5.18, 12.31], [10.08, 5.32, 2.96], [1.84, 0.91, 6.72], [6.39, 9.69, 6.3], [0.24, 13.98, 13.94], [1.13, 6.24, 9.36], [14.33, 12.29, 4.64], [2.57, 1.03, 3.23], [9.95, 9.0, 14.11], [2.95, 8.89, 4.98], [5.24, 6.7, 3.26], [8.14, 11.15, 5.63], [11.85, 12.2, 14.03], [8.34, 9.04, 10.88], [12.77, 6.91, 1.13], [8.49, 8.46, 3.12], [10.84, 13.17, 5.31], [6.71, 5.76, 4.84], [5.51, 5.97, 6.86], [2.09, 10.79, 0.16], [1.44, 0.46, 10.55], [6.95, 1.52, 7.98], [9.22, 4.63, 6.77], [10.31, 13.93, 13.47], [8.67, 12.23, 1.69], [11.53, 2.25, 4.33], [11.63, 6.46, 8.77], [11.79, 10.33, 2.79], [3.78, 12.58, 12.52], [6.69, 11.06, 13.45], [14.4, 10.22, 0.73], [4.15, 4.17, 0.36], [7.86, 5.82, 0.42], [3.21, 3.37, 11.22], [6.06, 9.09, 0.02], [6.69, 14.38, 6.37], [3.16, 9.82, 8.74], [10.19, 2.53, 9.67], [11.66, 10.67, 10.15], [8.05, 7.84, 8.83], [13.91, 13.11, 8.05], [13.03, 2.01, 11.2], [13.24, 2.92, 7.12], [2.35, 12.19, 2.05], [4.96, 0.64, 5.02], [13.02, 8.18, 12.01], [11.83, 7.72, 5.09], [4.82, 6.51, 10.08], [12.91, 2.74, 0.21], [5.64, 13.94, 1.59], [0.32, 1.63, 3.16], [2.1, 4.67, 5.93], [10.21, 11.63, 8.52], [3.37, 12.39, 5.94], [5.44, 11.0, 2.87], [4.24, 3.99, 6.75], [4.15, 6.26, 13.9], [0.49, 5.08, 13.03], [0.26, 11.34, 11.49], [14.1, 4.51, 3.92], [2.02, 6.99, 2.02], [6.07, 1.63, 1.01], [10.03, 13.83, 9.37], [7.12, 0.04, 12.3], [14.09, 7.91, 4.79]]}}, "density": {"method": "The volume that VASP's r²SCAN+rVV10 gave after the learned potential's quench.", "known_error": "It was about 4% under the measured density in 32 chalcogenide glasses and films.", "g_per_cm3": 4.79}, "thermal_conductivity": {"method": "Calculated by the harmonic theory of Allen and Feldman, in r²SCAN+rVV10 without spin, by our plane-wave PAW DFT code. That relaxed the cell's atoms again at its volume, to 0.003 eV/Å, and found its force constants by perturbation theory, at 300 eV and Γ. They were interpolated to 4×4×4 wavevectors. The long-ranged forces of the Born charges are left out in this cell, where the filled and empty levels at that k-point, which may be a defect's, lie within 0.5 eV, and the levels there are smeared by 0.05 eV. A mode's diffusivity sums its couplings to the others by the heat flux, and we gave that sum's delta function a Gaussian's standard deviation of 0.35 meV, which is four spacings of the lower half of the modes. The modes have Bose–Einstein statistics, and the structure is frozen at every temperature. Anharmonicity, the long free paths of sound waves, any electrons' heat and a film's interfaces are left out.", "known_error": "It usually reads low, and it failed its check on changes. For about 35 chalcogenide glasses and films at room temperature, it gave a median of about 0.75 of the measured value, and 0.6 to 1.15 for eight in ten. Most bulk selenides read about 0.7, as did Ge₂Sb₂Te₅, the best-measured film, while one laboratory's films and two Te-rich glasses mostly read high. It followed the changes among bulk Ge–Ga–Se glasses, but among like tellurides it did worse than assuming none. Other temperatures are unchecked, and many such glasses soften or crystallise below 600 K.", "at_300_k_w_per_m_k": 0.144, "along_x_y_and_z_at_300_k_w_per_m_k": [0.172, 0.122, 0.137], "by_temperature_w_per_m_k": {"100 K": 0.133, "150 K": 0.139, "200 K": 0.142, "250 K": 0.143, "300 K": 0.144, "400 K": 0.144, "500 K": 0.145, "600 K": 0.145}}, "run_times": ["r²SCAN+rVV10 relaxation, perturbation theory and Allen–Feldman sums in our DFT code (100 atoms): 1,036 s on 16 vCPUs (AMD EPYC)."]}